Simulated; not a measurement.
{"formula": "CrSi2", "space_group": "Fddd", "property": "lattice thermal conductivity", "of": {"temperature_K": 300}, "method": {"name": "the phonons' Boltzmann equation with three-phonon, four-phonon and isotope scattering, and wave-like tunnelling between branches, on forces from r²SCAN", "program": "The DFT code, phono3py 4.13 and FourPhonon 1.3, with our own scripts for the force constants", "known_error": "In our test of r²SCAN near 300 K on 44 crystals that are bonded in three dimensions, it lay typically 13% above single crystals' measured values and 50% above polycrystals', and one in ten was off by a factor of 2."}, "notes": ["The conductivity is a mean over directions, for the perfect lattice as it is at 0 K, whether or not that survives to this temperature.", "The force constants were fitted to the forces in 156 randomly displaced supercells, without the long-range forces of Born charges, for which the crystal's gap in r²SCAN is too narrow.", "The strongest bonds set the cubic forces' share, which says little of a loosely held atom.", "The carriers' medians are weighted by the heat that each mode carries, and that of the free path needn't be the product of the other two. These medians follow whichever modes still carry the heat, so more scattering can raise them.", "Branches are counted from the lowest at each wavevector.", "The phonons' mesh has 2,156 wavevectors, and a listed mode's share of the heat is that of all its equivalent wavevectors together. The modes nearest Γ also stand for the longer waves that the mesh misses, so their shares, and those of the lowest frequencies, depend on the mesh.", "Tunnelling between branches is in the conductivity, and is left out of the shares of the heat and of the medians.", "The grains' walls are taken to scatter every phonon. The values by axis within one grain include tunnelling.", "Wavevectors q are in the reciprocal axes of the conventional cell.", "The remaining notes are on the crystal's structure and ground state.", "r²SCAN puts the magnetic metals Cr, Fe and Co too low in energy beside many of their compounds, so one that has been made can seem unstable, most of all where that element is among its competing phases.", "In an intermetallic compound, boride, carbide or silicide of a transition metal, the gap in r²SCAN can be too wide as well as too narrow."], "caution": "The crystal's structure or ground state is in some doubt; see the notes after the results.", "structure": {"origin_choice": 2, "cell": {"a": 4.349, "b": 7.585, "c": 8.412}, "sites": [["Cr", "8a", 0.125, 0.125, 0.125], ["Si", "16f", 0.125, 0.4575, 0.125]], "relaxed_in": "r²SCAN", "starting_structure": "a calculated one from the Alexandria database"}, "values": {"conductivity_W_per_m_K": 27, "conductivity_by_axis_W_per_m_K": {"a": 28, "b": 23, "c": 30}, "isotopically_pure_conductivity_W_per_m_K": 29, "conductivity_in_100_nm_grains_W_per_m_K": 19, "conductivity_by_axis_within_one_100_nm_grain_W_per_m_K": {"a": 20, "b": 16, "c": 21}, "frequency_below_which_heat_is_carried_in_100_nm_grains_cm-1": {"50%": 220, "90%": 355}, "percent_of_heat_by_the_lowest_three_branches_in_100_nm_grains": 52, "lattice_thermal_diffusivity_mm2_per_s": 9.4, "isochoric_heat_capacity_MJ_per_m3_K": 2.91, "heat_carriers": {"median_free_path_nm": 26, "median_speed_km_per_s": 4.5, "median_lifetime_ps": 6.8, "percent_of_heat_capacity_that_carries_half_the_heat": 3.5}, "frequency_below_which_heat_is_carried_cm-1": {"50%": 181, "90%": 338}, "percent_of_heat_by_frequency_cm-1": {"0 to 50": 8, "50 to 100": 16, "100 to 150": 16, "150 to 200": 16, "200 to 250": 12, "250 to 300": 12, "300 to 350": 12, "350 to 400": 5, "over 400": 3}, "percent_of_heat_by_branch": {"1": 20, "2": 20, "3": 23, "4": 7, "5": 4, "6": 3, "7 to 18": 23}, "modes_that_carry_the_most_heat": [{"branch": 1, "at": "q = (0, 0, 1/7)", "equivalent_wavevectors": 2, "frequency_cm-1": 30, "speed_km_per_s": 5.3, "lifetime_ps": 190, "percent_of_heat": 1.8}, {"branch": 1, "at": "q = (0, 1/7, 0)", "equivalent_wavevectors": 2, "frequency_cm-1": 34, "speed_km_per_s": 5.3, "lifetime_ps": 160, "percent_of_heat": 1.8}, {"branch": 3, "at": "q = (0, 1/7, 1/7)", "equivalent_wavevectors": 4, "frequency_cm-1": 75, "speed_km_per_s": 8.8, "lifetime_ps": 30, "percent_of_heat": 1.5}, {"branch": 3, "at": "q = (1/11, 1/7, 1/7)", "equivalent_wavevectors": 8, "frequency_cm-1": 101, "speed_km_per_s": 8.9, "lifetime_ps": 15, "percent_of_heat": 1.4}, {"branch": 3, "at": "q = (1/11, 0, 1/7)", "equivalent_wavevectors": 4, "frequency_cm-1": 85, "speed_km_per_s": 9.2, "lifetime_ps": 23, "percent_of_heat": 1.3}, {"branch": 3, "at": "q = (1/11, 0, 0)", "equivalent_wavevectors": 2, "frequency_cm-1": 68, "speed_km_per_s": 9.6, "lifetime_ps": 32, "percent_of_heat": 1.3}, {"branch": 2, "at": "q = (0, 0, 1/7)", "equivalent_wavevectors": 2, "frequency_cm-1": 34, "speed_km_per_s": 5.9, "lifetime_ps": 110, "percent_of_heat": 1.2}, {"branch": 1, "at": "q = (1/11, 1/7, 0)", "equivalent_wavevectors": 4, "frequency_cm-1": 53, "speed_km_per_s": 5.6, "lifetime_ps": 44, "percent_of_heat": 0.9}], "heat_capacity_weighted_anharmonic_linewidth_percent_of_frequency": 0.49, "cubic_forces_at_classical_thermal_displacements_percent_of_harmonic": 11, "four_phonon_percent_of_heat_carrying_phonons_scattering": 5, "tunnelling_percent_of_conductivity": 1}, "measured": ["Measured on CrSi2 (P6222): thermal conductivity 6 W/(m K) (ceramic, 298 K, pressed and sintered).", "Measured on CrSi2 (P6222): thermal conductivity 10.5 W/(m K) (single crystal, in the basal plane, 300 K, less the electrons' part).", "Measured on CrSi2 (P6222): thermal conductivity 14.5 W/(m K) (single crystal, along c, 300 K, less the electrons' part)."], "ground_state": {"method": "r²SCAN", "program": "dft", "energy_above_hull_meV_per_atom": 63, "magnetic_order": "none"}, "notes_on_the_results": {"notes": ["The conductivity would be 6% higher without four-phonon scattering, and 1% lower in the relaxation-time approximation.", "Our own correction for the longest sound waves, which phono3py's mesh samples poorly, gives 7% of the conductivity.", "By the fitted force constants, the lowest optical mode at Γ is 186 cm⁻¹, with 90% of its kinetic energy on Si and 10% on Cr; and the lowest mode of the waves that double the cell, at the zone-boundary point q = (0, 0, 1), is 171 cm⁻¹, with 74% of its kinetic energy on Si and 26% on Cr. A mode can be low because its atoms are heavy, so these shares needn't show which atom is held most loosely.", "A separate calculation of its harmonic spectrum, by frozen waves, found no imaginary mode at its own wavevectors.", "The remaining notes are on the crystal's structure and ground state.", "The crystal lies 63 meV per atom above another structure of this formula, one from the Materials Project in space group I4/mmm.", "Another structure of this formula, a measured one (COD 1532201) in space group P6_422, lies 42 meV per atom below the crystal."]}, "run_times": {"this_property": ["Drawing of randomly displaced supercells: 1 s on 4 vCPUs (AMD EPYC).", "r²SCAN single point, 160 runs: from 5 s (18 atoms, 90 k-points) to 27 s (30 atoms, 128 k-points) on 16 vCPUs (AMD EPYC), summing to 29 min.", "phono3py and FourPhonon, phonon Boltzmann transport with three-phonon scattering and randomly sampled four-phonon processes, after a fit of force constants to given forces (6 atoms, 2,156 three-phonon q-points): 5.5 min on 16 vCPUs (AMD EPYC).", "Together these used 9.3 vCPU-hours."]}}